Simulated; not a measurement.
{"formula": "BaSrGaGeN", "space_group": "P2_1/m", "property": "relaxed structure and formation energy", "method": {"name": "r²SCAN+rVV10", "program": "dft", "known_error": "On compounds with a large volume per atom in our tests, it missed measured formation enthalpies by 0.06 eV per atom and volumes by 1.7% on average. Its competing phases and elements may have used any of our builds. Put on one zero, their energies agreed within 0.13 meV per atom in nine of ten, but about one magnetic run in fifty ended in another state."}, "notes": ["A learned potential took the relaxation's first steps, and DFT finished it. No distortion of lower symmetry was looked for, except any that an order of spins or orbitals brings, so the crystal may be unstable against one.", "The hull is built from a list of measured and predicted phases of these elements, in the same method. Most of those were relaxed by a learned potential and then loosely by DFT, which in a few left the potential's cell as it was.", "Our list of phases has no other structure of this formula, so none was compared."], "caution": "Some of these results are doubtful; see the notes after them.", "structure": {"cell": {"a": 7.057, "b": 4.111, "c": 9.007, "beta": 108.74}, "sites": [["Ba", "2e", 0.2078, 0.25, 0.4621], ["Sr", "2e", 0.1854, 0.25, 0.881], ["Ga", "2e", 0.5362, 0.25, 0.236], ["Ge", "2e", 0.6692, 0.25, 0.8103], ["N", "2e", 0.8179, 0.25, 0.3172]], "relaxed_in": "r²SCAN+rVV10", "before_relaxation": {"source": "a calculated one from the Open Quantum Materials Database", "space_group": "P2_1/m", "cell": {"a": 7.174, "b": 4.149, "c": 9.063, "beta": 108.86}, "sites": [["Ba", "2e", 0.2053, 0.25, 0.4589], ["Sr", "2e", 0.1952, 0.25, 0.8822], ["Ga", "2e", 0.537, 0.25, 0.2423], ["Ge", "2e", 0.671, 0.25, 0.8067], ["N", "2e", 0.8164, 0.25, 0.3165]]}}, "values": {"formation_energy_eV_per_atom": -0.796, "energy_above_hull_meV_per_atom": 19, "cohesive_energy_eV_per_atom": 4.01, "band_gap_eV": 0.08, "gap_is_direct": false, "least_direct_gap_eV": 0.59, "density_g_per_cm3": 5.12, "volume_Å3_per_atom": 24.75, "magnetic_order": "none", "dimensions_of_bonding": 3, "is_polar": false, "nearest_neighbours_Å": {"Ga–N": 1.88, "Ga–Ge": 2.47, "Ba–N": 2.64, "Sr–N": 2.72}, "neighbours": {"Ba": "3 N (1 at 2.64 and 2 at 2.91 Å), 3 Ga (2 at 3.42 and 1 at 3.54 Å) and 2 Ge at 3.52 Å [1 more Ge at 3.72 Å]", "Sr": "2 N at 2.72 Å (98° apart), 3 Ga (2 at 3.24 and 1 at 3.36 Å) and 3 Ge (2 at 3.34 and 1 at 3.49 Å) [1 more Ge at 3.67 Å]", "Ga": "1 N at 1.88 Å, 2 Ge at 2.47 Å, 3 Sr (2 at 3.24 and 1 at 3.36 Å) and 3 Ba (2 at 3.42 and 1 at 3.54 Å)", "Ge": "2 Ga at 2.47 Å (113° apart), 3 Sr (2 at 3.34 and 1 at 3.49 Å) and 2 Ba at 3.52 Å [1 more Sr at 3.67 Å]", "N": "1 Ga at 1.88 Å, 3 Ba (1 at 2.64 and 2 at 2.91 Å) and 2 Sr at 2.72 Å [NGaBa₃Sr₂ octahedron, uneven bonds, angles 86 to 98°]"}, "shortest_distances_of_other_pairs_Å": {"Ba–Ba": 3.82, "Ba–Sr": 3.83}, "lowest_mixture_of_other_formulas": [{"formula": "Ba2GaGeN", "space_group": "P2_1/m", "share_of_atoms": 0.5, "formation_energy_eV_per_atom": -0.789, "structure_is_from": "the Materials Project"}, {"formula": "Sr2GaGeN", "space_group": "P2_1/m", "share_of_atoms": 0.5, "formation_energy_eV_per_atom": -0.84, "structure_is_from": "the Materials Project"}], "energy_above_that_mixture_meV_per_atom": 19}, "notes_on_the_results": {"notes": ["With a gap as narrow as this crystal's, r²SCAN+rVV10 can put the wrong valley lowest, as it does in Ge.", "Through its 3 N, Ba shares edges with 2 Ba, and corners with 2 Ba (Ba–N–Ba 90°). That count leaves out Sr, Ga and Ge.", "The formation energy is relative to bcc Ba, fcc Sr (ferromagnetic in r²SCAN+rVV10, unlike the real metal; the moments lower that metal by about 8 meV per Sr atom), α-Ga, diamond Ge and N₂ molecules.", "No moments survive from a start with parallel spins.", "The band gap is indirect, from Γ to a point near k = (0.5, 0.47, −0.5). The least direct gap lies at a point near k = (0.06, 0, 0). Here k is in the reciprocal axes of the conventional cell.", "In r²SCAN+rVV10, a gap as narrow as this crystal's is often half the real one, or less."]}, "run_times": {"relaxation_and_ground_state": ["The learned potential PET-MAD, first guess at the structure, which DFT may not use (10 atoms): 10 s on 4 vCPUs (AMD EPYC).", "r²SCAN+rVV10 single point, 4 runs (10 atoms): from 9 s (50 k-points, light settings) to 22 s (144 k-points) on 4 vCPUs (AMD EPYC), summing to 58 s.", "r²SCAN+rVV10 relaxation (10 atoms, 72 k-points, 7 steps): 11 s on 16 vCPUs (AMD EPYC).", "r²SCAN+rVV10 single point with band energies, 2 runs (10 atoms, 96 k-points): 9 s (bands at 155 k-points) and 9 s (bands at 36 k-points) on 16 vCPUs (AMD EPYC).", "r²SCAN+rVV10 single point with band energies (10 atoms, 96 k-points, bands at 19 k-points): 20 s on 4 vCPUs (AMD EPYC).", "Together these used 14 vCPU-minutes."]}}